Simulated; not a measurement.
{"formula": "SrMg2WN4", "space_group": "Pmn2_1", "property": "relaxed structure and formation energy", "method": {"name": "r²SCAN", "program": "dft", "known_error": "On compounds other than oxides and halides in our tests, it missed measured formation enthalpies by 0.06 eV per atom and volumes by 1.6% on average. Its competing phases and elements may have used any of our builds. Put on one zero, their energies agreed within 0.13 meV per atom in nine of ten, but about one magnetic run in fifty ended in another state."}, "notes": ["A learned potential took the relaxation's first steps, and DFT finished it. No distortion of lower symmetry was looked for, except any that an order of spins or orbitals brings, so the crystal may be unstable against one.", "The values with spin–orbit coupling rest on a further run, with no atom moved. All the others leave it out.", "The hull is built from a list of measured and predicted phases of these elements, in the same method. Most of those were relaxed by a learned potential and then loosely by DFT, which in a few left the potential's cell as it was.", "In our tests the cohesive energies of 22 transition metals missed by 0.4 eV per atom on average, and a compound carries its elements' errors in proportion.", "A label such as N1 counts that element's sites, in the structure's order.", "The formation energy is relative to fcc Sr (ferromagnetic in r²SCAN, unlike the real metal; the moments lower that metal by about 8 meV per Sr atom), hcp Mg, bcc W and N₂ molecules.", "Our list of phases has no other structure of this formula, so none was compared.", "The gap in r²SCAN is typically 20 to 30% too narrow, by our tests."], "structure": {"cell": {"a": 7.481, "b": 5.738, "c": 5.477}, "sites": [["Sr", "2a", 0, 0.1852, 0], ["Mg", "4b", 0.2472, 0.3285, 0.4843], ["W", "2a", 0, 0.804, 0.477], ["N", "2a", 0, 0.1317, 0.5234], ["N", "2a", 0, 0.7573, 0.139], ["N", "4b", 0.2014, 0.6643, 0.6108]], "relaxed_in": "r²SCAN", "before_relaxation": {"source": "a calculated one from the Alexandria database", "space_group": "Pmn2_1", "cell": {"a": 7.49, "b": 5.825, "c": 5.529}, "sites": [["Sr", "2a", 0, 0.1791, 0], ["Mg", "4b", 0.247, 0.3298, 0.4838], ["W", "2a", 0, 0.8046, 0.4767], ["N", "2a", 0, 0.1306, 0.5252], ["N", "2a", 0, 0.7592, 0.1386], ["N", "4b", 0.2028, 0.664, 0.6099]]}}, "values": {"formation_energy_eV_per_atom": -1.089, "energy_above_hull_meV_per_atom": 23, "cohesive_energy_eV_per_atom": 5.13, "band_gap_eV": 3.27, "gap_is_direct": false, "least_direct_gap_eV": 3.45, "density_g_per_cm3": 5.31, "volume_Å3_per_atom": 14.69, "magnetic_order": "none", "formation_energy_with_spin_orbit_eV_per_atom": -1.083, "band_gap_with_spin_orbit_eV": 3.27, "least_direct_gap_with_spin_orbit_eV": 3.44, "dimensions_of_bonding": 3, "is_polar": true, "nearest_neighbours_Å": {"W–N": 1.86, "Mg–N": 2.08, "Sr–N": 2.47}, "neighbours": {"Sr": "5 N at 2.47 to 2.88 Å [distorted SrN₅ trigonal bipyramid; 1 more N at 3.37 Å]", "Mg": "4 N (2 at 2.08, 1 at 2.13 and 1 at 2.18 Å) [MgN₄ tetrahedron, angles 103 to 127°]", "W": "4 N (2 at 1.86, 1 at 1.87 and 1 at 1.90 Å) [WN₄ tetrahedron, angles 106 to 112°]", "N1": "1 W at 1.90 Å, 2 Mg at 2.18 Å and 2 Sr at 2.63 and 2.88 Å", "N2": "1 W at 1.87 Å, 2 Mg at 2.13 Å and 1 Sr at 2.57 Å", "N3": "1 W at 1.86 Å, 2 Mg at 2.08 Å and 1 Sr at 2.47 Å"}, "shortest_distances_of_other_pairs_Å": {"Mg–W": 3.3, "Sr–Mg": 3.34, "Mg–Mg": 3.37, "Sr–W": 3.41}, "lowest_mixture_of_other_formulas": [{"formula": "Mg3WN4", "space_group": "Pmn2_1", "share_of_atoms": 0.667, "formation_energy_eV_per_atom": -1.076, "structure_is_from": "OQMD"}, {"formula": "Sr3WN4", "space_group": "C2/c", "share_of_atoms": 0.333, "formation_energy_eV_per_atom": -1.183, "structure_is_by_analogy": true}], "energy_above_that_mixture_meV_per_atom": 23}, "notes_on_the_results": {"notes": ["Through its 5 N, Sr shares edges with 2 Mg and 1 W, and corners with 2 Sr (Sr–N–Sr 167°), 6 Mg and 3 W. Through its 4 N, Mg shares an edge with 1 Sr, and corners with 3 Sr, 4 Mg (Mg–N–Mg 108 to 125°) and 4 W. Through its 4 N, W shares an edge with 1 Sr, and corners with 3 Sr and 8 Mg.", "No moments survive from a start with parallel spins.", "The band gap is indirect, from a point near k = (0, 0.5, 0.31) to Γ. The least direct gap lies at a point near k = (0, 0.07, 0). Here k is in the reciprocal axes of the conventional cell."]}, "run_times": {"relaxation_and_ground_state": ["The learned potential PET-MAD, first guess at the structure, which DFT may not use (16 atoms): 12 s on 4 vCPUs (Intel Xeon).", "r²SCAN single point, 3 runs (16 atoms): from 10 s (36 k-points) to 31 s (160 k-points) on 4 vCPUs (AMD EPYC), summing to 63 s.", "r²SCAN relaxation (16 atoms, 36 k-points, 5 steps): 19 s on 4 vCPUs (AMD EPYC).", "r²SCAN single point with band energies (16 atoms, 36 k-points, bands at 73 k-points): 11 s on 16 vCPUs (AMD EPYC).", "r²SCAN single point with band energies, 2 runs (16 atoms, 36 k-points): 16 s (bands at 17 k-points) and 19 s (bands at 20 k-points) on 4 vCPUs (AMD EPYC).", "r²SCAN+SOC single point with band energies (16 atoms, 36 k-points, bands at 14 k-points): 21 s on 16 vCPUs (AMD EPYC).", "Together these used 17 vCPU-minutes."]}}